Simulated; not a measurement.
{"formula": "Ca3RuGa3Ge2", "space_group": "P-62m", "property": "plasma frequency and Fermi velocity", "method": {"name": "r²SCAN", "program": "The DFT code and BoltzTraP2 26.3.1", "known_error": "In our tests on 28 metals, its plasma frequencies missed the measured ones by 13% in the median and were mostly too high, most of all in the magnets Fe and FeSn, at 1.7 and 2.6 times the measured."}, "notes": ["BoltzTraP2 interpolated the bands from 264 irreducible k-points. The sums over the Fermi surface are at 300 K, without spin–orbit coupling. The plasma frequency is Drude's, unscreened. All electrons are taken to have one mean free path λ, which isn't calculated. Correlations that make electrons heavier are left out."], "structure": {"cell": {"a": 6.915, "c": 4.343}, "sites": [["Ca", "3f", 0.4171, 0, 0], ["Ru", "1a", 0, 0, 0], ["Ga", "3g", 0.7698, 0, 0.5], ["Ge", "2d", "1/3", "2/3", 0.5]], "relaxed_in": "r²SCAN", "starting_structure": "a calculated one from the Alexandria database"}, "values": {"plasma_frequency_eV": 3.44, "rms_fermi_velocity_1e5_m_per_s": 3.85, "resistivity_times_mean_free_path_1e-16_ohm_m2": 18.3, "lowest_plasma_frequency_eV": 2.65, "highest_plasma_frequency_eV": 3.77, "resistivity_times_mean_free_path_along_best_axis_1e-16_ohm_m2": 15.7, "resistivity_times_mean_free_path_along_worst_axis_1e-16_ohm_m2": 27.2}, "ground_state": {"method": "r²SCAN", "program": "dft", "energy_above_hull_meV_per_atom": 116, "magnetic_order": "none"}, "notes_on_the_results": {"notes": ["The plasma frequency is 3.77 eV in the ab plane and 2.65 along c, with a root mean square of 3.44. On their own k-mesh, these sums have 0.61 states per eV and atom at the Fermi level.", "The resistivity times λ is 15.7 × 10⁻¹⁶ Ω m² in the ab plane and 27.2 along c, with a harmonic mean of 18.3."]}, "run_times": {"this_property": ["r²SCAN single point with band energies, 2 runs (9 atoms, 324 k-points): 31 s (bands at 48 k-points) and 44 s (bands at 112 k-points) on 4 vCPUs (Intel Xeon).", "r²SCAN single point with band energies, 3 runs (9 atoms, 324 k-points): from 15 s (bands at 264 k-points) to 39 s (bands at 320 k-points) on 16 vCPUs, summing to 89 s.", "BoltzTraP2, band interpolation and Boltzmann transport, 3 runs (9 atoms, 4 bands): from 6 s (48 irreducible k-points) to 7 s (264 irreducible k-points) on 4 vCPUs (AMD EPYC), summing to 19 s.", "Together these used 30 vCPU-minutes."]}}